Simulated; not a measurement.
{"property": "core-level binding energies and their shifts (XPS)", "surface": "fluorinated α-Al₂O₃(0001), with 5.1 terminal F and 5.1 bridging F per nm²", "species": "The face's own top atoms, with nothing added.", "structure_from": "r²SCAN+rVV10 in our DFT code relaxed it.", "series": ["Core levels of α-Al₂O₃(0001), changing how the surface is ended"], "slab": "The slab was cut from the bulk crystal, with 4 Al–O₃–Al layers, of which the lowest is held. Some of the top layer's O were each exchanged for two F, at places that were sought with the learned potential PET-MAD and ranked in r²SCAN+rVV10. Its back has the same ending, which is held too. Here its cell has 28 F, 56 Al and 70 O in all, on 1.37 nm².", "definition": "A binding energy is the energy that takes one electron out of that atom's core shell, with the other electrons relaxed and the nuclei held, as in the main line of an X-ray photoelectron spectrum (XPS). It counts from the clean face's vacuum level, with the substrate's own lines held where they are on the clean face, as spectra are aligned in practice. A measured spectrum counts from the sample's Fermi level, and so lies several eV lower, so it's the distances between the lines here, the substrate's included, that compare with one. A shift is this line less the other, so that a positive one is a higher binding energy. Its initial-state part is the change in the depth of the shell's Kohn–Sham level without a hole, and its final-state part is the rest, which is negative where the hole is better screened. Satellites, multiplets and vibrations are left out.", "method": "Plane-wave PAW DFT in VASP 6.6.1, in r²SCAN, HSE06 and PBEsol, all on that one structure, with a cutoff of 450 eV, real-space projectors, Gaussian smearing of 0.05 eV, the Γ point, and the Coulomb kernel cut off across the vacuum. The PAW files are F, Al_GW and O. Each energy is the difference of two self-consistent total energies, with and without the hole (ΔSCF). The hole is spherical and has no spin, and the rest of the core is frozen. The runs have no spin. The electron leaves the slab. Our own classical correction turns the thin slab, with a hole in every cell, into a thick solid with one hole. It treats the hole as a charge in a layered dielectric (after Komsa and Pasquarello, Phys. Rev. Lett. 110, 095505, 2013), whose permittivity is the slab's own answer to a field in r²SCAN. With a hole the bands' fillings are held, with few or no empty bands, so VASP's warnings of too few bands and of their order are expected. The energy is minimised until a step gains under 3 meV, or for at most 16 steps (twice, if those still gain over 30), in PBEsol from the ground state's orbitals, and then in each other functional from the last one's. That aims at the state which grows out of the ground state, though where the hole pulls an empty level down, electrons can drift into it. Charges are Bader's, from critic2, and count the hole's own. They're only a rough guide to a shift, since a hole makes its atom's basin swell, and the border between two atoms of one element moves easily. A bond here is a distance within about 0.4 Å of the sum of two covalent radii.", "scale": "The calculation gives only differences, so each functional is made to match one measured line of each element, which no shift depends on: F 1s at 694.31 eV in HF gas (as given by Beach, 1985); Al 2p3/2 at 72.7 eV from the Fermi level in aluminium (as given by Preobrajenski et al., 2021), with HSE06 made to match r²SCAN on AlCl3 gas instead; O 1s at 539.9 eV in H2O gas (as given by Ozaki et al., 2016). ", "known_errors": "Our lab check was on OH, water and small molecules on oxides, half of them on TiO₂. r²SCAN missed 14 measured shifts between two lines of one element in one sample by 0.30 eV on average, or 11% of their mean size (HSE06 by 0.31 eV and PBEsol by 0.29 eV), and by 1.1 at most, and had the right sign in 14 of the 14 of 0.2 eV or more. It missed 4 distances between lines of unlike elements by 0.34 eV on average, or 0.16% (HSE06 by 0.26 eV and PBEsol by 0.53 eV), and by 0.5 at most. That met our own marks. It had no case like this one, with such a species on this sort of substrate, so these values' errors may be larger. The scale of Al is set in a metallic crystal, and carries over to other materials less well. On such scales r²SCAN's binding energies of gases were off from measurements by -0.1 to +0.1 eV for Sn, -1.2 to -0.3 eV for Ti, -1.1 to -0.3 eV for Cr, +0.3 to +0.4 eV for Fe and +0.2 to +0.9 eV for Co (at most 0.3%), and no other element was tested. A distance between such a line and another element's has that error too, and shifts between like compounds should be surer. On the molecules by which we chose the PAW files, r²SCAN's shifts differed on average from those of all-electron PySCF, whose whole core relaxes, by 0.03 eV for F (3%; 8 molecules; 0.01 eV in the final-state part alone), 0.15 eV for Al (6%; 6 molecules; 0.09 eV in the final-state part alone) and 0.03 eV for O (2%; 8 molecules; 0.05 eV in the final-state part alone). In tests on a few insulators and semiconductors, a line moved by 0.03 eV on average and 0.16 at most with the holes twice as far apart, at the same coverage (21 holes, in PBEsol); by 0.03 eV on average and 0.10 at most with a thicker slab (9 holes, in PBEsol); by 0.01 eV on average and 0.08 at most with a finer k-mesh (15 holes, in PBEsol); by 0.03 eV on average and 0.13 at most with a cutoff of 600 eV and exact projectors (9 holes, in r²SCAN). Between our thin slabs of one compound, the distance of the substrate's own lines from each other varies by up to about 0.4 eV (0.7 in SrTiO₃). A line also depends on its structure: bonds 0.02 Å shorter moved one molecule's Hf 4f by 0.22 eV.", "substrate": {"about": "Its own lines are of a hole on one atom near the clean slab's middle, which is only 6 Å under its outermost atoms, moved by their initial-state shifts to the mean of that element's atoms there.", "binding_energy_eV": {"Al 2p3/2": {"r²SCAN": 82.73, "HSE06": 82.72, "PBEsol": 82.32}, "O 1s": {"r²SCAN": 539.51, "HSE06": 539.51, "PBEsol": 539.44}}, "electronic_permittivity_in_the_slab's_middle_in_r²SCAN": 3.0}, "lines": [{"line": "F 1s", "atom": "F1", "which_is": "F bonded to Al", "atoms_like_it_with_itself": 7, "bond_lengths_ang": {"Al": [1.63]}, "height_over_the_clean_face's_outermost_heavy_atom_ang": 0.0, "binding_energy_eV": {"r²SCAN": 692.65, "HSE06": 692.62, "PBEsol": 692.58}, "in_r²SCAN": {"bader_charge_without_and_with_the_hole_e": [-0.83, 0.04], "correction_for_the_hole's_images_already_included_eV": 2.51}}, {"line": "Al 2p3/2", "atom": "Al2", "which_is": "Al bonded to 2 F and 2 O", "atoms_like_it_with_itself": 7, "bond_lengths_ang": {"F": [1.63, 1.87], "O": [1.75, 1.75]}, "height_over_the_clean_face's_outermost_heavy_atom_ang": -1.6, "binding_energy_eV": {"r²SCAN": 82.83, "HSE06": 82.86, "PBEsol": 82.52}, "shifts": [{"from": "the substrate's own line", "eV": {"r²SCAN": 0.1, "HSE06": 0.15, "PBEsol": 0.2}, "initial-state_part_in_r²SCAN_eV": -0.68, "final-state_part_in_r²SCAN_eV": 0.78}], "in_r²SCAN": {"bader_charge_without_and_with_the_hole_e": [2.5, 3.02], "correction_for_the_hole's_images_already_included_eV": 2.32}}, {"line": "O 1s", "atom": "O3", "which_is": "O bonded to 3 Al", "atoms_like_it_with_itself": 14, "bond_lengths_ang": {"Al": [1.75, 1.77, 1.89]}, "height_over_the_clean_face's_outermost_heavy_atom_ang": -2.4, "binding_energy_eV": {"r²SCAN": 539.22, "HSE06": 539.21, "PBEsol": 539.16}, "shifts": [{"from": "the substrate's own line", "eV": {"r²SCAN": -0.3, "HSE06": -0.3, "PBEsol": -0.28}, "initial-state_part_in_r²SCAN_eV": -0.58, "final-state_part_in_r²SCAN_eV": 0.28}], "in_r²SCAN": {"bader_charge_without_and_with_the_hole_e": [-1.64, -0.91], "correction_for_the_hole's_images_already_included_eV": 2.23}}, {"line": "F 1s", "atom": "F4", "which_is": "F bonded to 3 Al", "atoms_like_it_with_itself": 7, "bond_lengths_ang": {"Al": [1.87, 1.89, 2.09]}, "height_over_the_clean_face's_outermost_heavy_atom_ang": -2.3, "binding_energy_eV": {"r²SCAN": 695.56, "HSE06": 695.47, "PBEsol": 695.3}, "in_r²SCAN": {"bader_charge_without_and_with_the_hole_e": [-0.91, -0.1], "correction_for_the_hole's_images_already_included_eV": 2.23}}, {"line": "Al 2p3/2", "atom": "Al5", "which_is": "Al bonded to 5 O and F", "atoms_like_it_with_itself": 14, "bond_lengths_ang": {"O": [1.77, 1.8, 1.88, 1.93, 1.97], "F": [1.89]}, "height_over_the_clean_face's_outermost_heavy_atom_ang": -3.2, "binding_energy_eV": {"r²SCAN": 82.6, "HSE06": 82.58, "PBEsol": 82.21}, "shifts": [{"from": "the substrate's own line", "eV": {"r²SCAN": -0.13, "HSE06": -0.14, "PBEsol": -0.11}, "initial-state_part_in_r²SCAN_eV": -0.31, "final-state_part_in_r²SCAN_eV": 0.18}], "in_r²SCAN": {"bader_charge_without_and_with_the_hole_e": [2.51, 3.0], "range_of_the_like_atoms'_initial-state_shifts_from_this_one_eV": [-0.01, 0.32], "correction_for_the_hole's_images_already_included_eV": 2.17}}], "agreement_of_the_functionals": {"shifts_whose_sign_they_agree_on": 3, "shifts_whose_sign_they_disagree_on": 0, "their_mean_span": "0.05 eV, or 28% of the shifts' mean size"}, "structure": {"about": "In Å, with z along the outward normal. The atoms with lines are numbered, and the slab's nearest atoms follow.", "cell_ang": [[12.576, 0.0, 0.0], [-6.288, 10.891, 0.0], [0.0, 0.0, 22.0]], "atoms": ["F1 0.00 0.00 0.00", "Al2 0.02 -0.27 -1.60", "O3 -0.37 -5.85 -2.36", "F4 5.09 -4.80 -2.32", "Al5 2.63 0.42 -3.23", "O 1.52 -0.73 -2.39", "O -1.27 -1.18 -2.36", "Al 0.92 -4.94 -1.60", "Al -0.07 -7.36 -3.23", "O 2.32 1.93 -2.36", "F -0.30 1.42 -2.32", "Al 5.41 -6.50 -1.60", "O 1.32 0.92 -4.49", "Al -1.72 -5.24 -3.54", "Al 3.52 -4.25 -3.23", "F 4.19 -0.13 -2.32", "O 3.01 -1.01 -4.47", "O 3.85 1.34 -4.47", "Al 6.37 -3.69 -3.54", "O -1.37 -6.86 -4.49", "Al 2.76 0.42 -5.82", "O 3.91 -5.68 -4.47", "O 4.74 -3.33 -4.47", "O -2.08 -3.84 -2.39", "O 1.15 -6.44 -4.47", "Al 1.88 -2.13 -3.54", "O 7.71 -4.29 -2.36", "F -2.99 -6.36 -2.32", "O 6.01 -2.28 -2.39"]}, "run_times": ["the ground state of a slab in VASP, in PBEsol and then r²SCAN and then HSE06, with its answer to a field (154 atoms): 1,733 s on 16 vCPUs (AMD EPYC).", "a core hole of a slab in VASP, in PBEsol and then r²SCAN and then HSE06, 7 runs (154 atoms): 1,108 to 1,945 s each on 16 vCPUs (AMD EPYC, Intel Xeon)."]}